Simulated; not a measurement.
{"pair": "Li–V", "atomic_numbers": [3, 23], "series": ["Short-range repulsion between Li and another atom", "Short-range repulsion between V and another atom"], "about": "The energy of two neutral atoms as they're pushed together, over that of the separate atoms in the same method. It sets how an ion scatters and slows in plasma etching, sputtering and implantation. Each value is that of the lowest electronic state found with the nuclei at rest. A real collision can be too fast to stay in that state, and can eject electrons, and in a solid the neighbours change the last few eV.", "method": "All-electron calculations in PySCF, spin-unrestricted, with scalar relativity (spin-free X2C), Gaussian nuclei, density fitting and no spin–orbit coupling. The basis is Dyall's uncontracted all-electron triple-zeta one, to which we added even-tempered diffuse functions, and d and f functions in its gaps. It has no counterpoise correction. Of the functionals, r²SCAN is the main one, and only ωB97M-V has a term for dispersion.", "search": "At each distance r²SCAN searched the spins and the numbers of filled σ, π, δ and φ orbitals, in the like double-zeta basis, with real orbitals and the symmetry C2v. It moved one electron at a time, tried the neighbouring distances' configurations and orbitals, and tried opposite spins on the two atoms. The other methods ranked up to twelve of its configurations within 2 eV of its lowest, in that basis. Its own lowest few and each of theirs were then run in the triple-zeta basis, where each method gives its lowest. They all start from r²SCAN's orbitals, so they can miss a state that it puts higher or lacks, as where Hartree–Fock would part the two spins further, or slide into another of the same symmetry. No solution's stability was tested, so one may be a saddle point, and too high. For each free atom, up to eight within 2 eV were run in every method. A d-block atom was also run from every high-spin filling of its s and d orbitals, and of their hybrids. Under about 100 eV, Hartree–Fock then made a like search of its own for the pair, and gives the lower of its two results. MP2 and CCSD(T) weren't run on that search's states.", "correlated_methods": "CCSD(T) is unrestricted MP2 in the triple-zeta basis, plus the difference between CCSD(T) and MP2 in the double-zeta one, without its highest empty orbitals. For the pair it's the lowest over the configurations that are lowest in r²SCAN, ωB97M-V or MP2. A run with an amplitude over 0.6 has broken down, and isn't counted, for the pair or for an atom. CCSD(T) also needs the same Hartree–Fock determinant in both bases. So under 100 eV it isn't given where a jump in the difference between their MP2 correlation energies suggests otherwise, as at about 0.2% of points. MP2 and CCSD(T) correlate all 26 electrons.", "formulas": "ZBL, Kr–C and Molière aren't calculations of this pair. They're the general screened Coulomb formulas that simulators of sputtering and implantation use, with the last two on Firsov's screening length, as in SDTrimSP's manual (Mutzke et al., report IPP 2019-02).", "numerical_checks": "A sample of 89 pairs was searched again, about twice as widely. Atoms with open d shells are the hardest to search, and there is one such atom in 39 of those pairs, and two in 14. Of the sample's 1845 distances, the second search was over 0.05 eV lower at 5 (at worst by 0.08 eV, for Mg–La at 2.2 Å, or 4% of its energy of 2.11 eV), and the first at 4 (at worst by 0.12 eV, for Br–Zr at 2 Å, or 7.1% of its energy of -1.67 eV). At 24 test geometries of 12 pairs, a much finer grid, exact integrals on the same density, and dropping fewer nearly dependent functions each moved r²SCAN's repulsion by at most 0.004 eV, and at most 0.7%.", "lab_check": "This sort of pair hasn't been checked against measurements, which we have only for pairs of noble gases. Pairs of noble gases missed our check against 26 curves of 14 pairs, which were fitted to the scattering of fast beams between 1954 and 1974, and mostly come from one review (Leonas, Sov. Phys. Usp. 15, 266 (1973)). At the middles of those curves, from 0.4 to 78 eV, r²SCAN's closest approach is off by a mean 5.4% (the mark was 5%, the signed mean is +3.7% and the worst 13%), CCSD(T)'s by 5.4% and the ZBL formula's by 9.7%. In its changes between pairs, of a mean 0.61 Å, r²SCAN is off by 21% (the mark was a third), with the right sign in 219 of the 222 over 0.1 Å.", "doubts": ["CCSD(T) puts the free V atom's configuration that is lowest in r²SCAN 0.3 eV over another. So the two methods' curves end in unlike atoms, and r²SCAN's last few eV are less sure, as are the formulas' errors against them.", "Some of these results are doubtful; see the notes after them."], "free_atoms_in_r²SCAN": {"Li": {"spin": 1, "highest_filled_level_eV": -3.26}, "V": {"spin": 5, "highest_filled_level_eV": -2.8, "spin_in_other_methods": {"ωB97M-V": 3, "Hartree–Fock": 3, "CCSD(T)": 3}}}, "energies_eV": [{"distance_Å": 0.07, "r²SCAN": 8781.7, "LDA": 8778.5, "PBE0": 8781.4, "ωB97M-V": 8782.7, "Hartree–Fock": 8786.6, "MP2": 8781.1, "CCSD(T)": 8782.5, "ZBL": 8654.4, "Kr–C": 8916.7, "Molière": 8483.3}, {"distance_Å": 0.1, "r²SCAN": 5198.8, "LDA": 5195.3, "PBE0": 5198.3, "ωB97M-V": 5199.3, "Hartree–Fock": 5203.9, "MP2": 5197.8, "CCSD(T)": 5199.1, "ZBL": 5100.1, "Kr–C": 5267.5, "Molière": 5025.6}, {"distance_Å": 0.125, "r²SCAN": 3667.3, "LDA": 3662.8, "PBE0": 3666.4, "ωB97M-V": 3667.2, "Hartree–Fock": 3673.2, "MP2": 3665.9, "CCSD(T)": 3667.2, "ZBL": 3573.1, "Kr–C": 3697.9, "Molière": 3535.3}, {"distance_Å": 0.15, "r²SCAN": 2722.3, "LDA": 2717.5, "PBE0": 2721.5, "ωB97M-V": 2722.2, "Hartree–Fock": 2728.4, "MP2": 2721.3, "CCSD(T)": 2722.6, "ZBL": 2626.6, "Kr–C": 2726.6, "Molière": 2610.4}, {"distance_Å": 0.2, "r²SCAN": 1639.4, "LDA": 1634.7, "PBE0": 1638.9, "ωB97M-V": 1639.3, "Hartree–Fock": 1644.9, "MP2": 1639.0, "CCSD(T)": 1639.6, "ZBL": 1557.2, "Kr–C": 1632.9, "Molière": 1568.2}, {"distance_Å": 0.25, "r²SCAN": 1048.4, "LDA": 1044.3, "PBE0": 1047.8, "ωB97M-V": 1047.8, "Hartree–Fock": 1052.8, "MP2": 1047.7, "CCSD(T)": 1048.0, "ZBL": 1000.2, "Kr–C": 1064.0, "Molière": 1028.7}, {"distance_Å": 0.3, "r²SCAN": 695.3, "LDA": 691.6, "PBE0": 694.6, "ωB97M-V": 694.4, "Hartree–Fock": 698.9, "MP2": 694.1, "CCSD(T)": 694.5, "ZBL": 677.3, "Kr–C": 732.5, "Molière": 717.0}, {"distance_Å": 0.35, "r²SCAN": 476.4, "LDA": 472.9, "PBE0": 475.6, "ωB97M-V": 475.4, "Hartree–Fock": 479.5, "MP2": 475.0, "CCSD(T)": 475.3, "ZBL": 476.7, "Kr–C": 524.2, "Molière": 522.4}, {"distance_Å": 0.4, "r²SCAN": 337.0, "LDA": 333.6, "PBE0": 336.2, "ωB97M-V": 336.0, "Hartree–Fock": 340.0, "MP2": 335.6, "CCSD(T)": 335.9, "ZBL": 345.6, "Kr–C": 386.0, "Molière": 393.5}, {"distance_Å": 0.45, "r²SCAN": 246.0, "LDA": 242.6, "PBE0": 245.1, "ωB97M-V": 244.9, "Hartree–Fock": 248.9, "MP2": 244.6, "CCSD(T)": 244.9, "ZBL": 256.7, "Kr–C": 290.6, "Molière": 304.1}, {"distance_Å": 0.5, "r²SCAN": 184.7, "LDA": 181.3, "PBE0": 183.9, "ωB97M-V": 183.7, "Hartree–Fock": 187.8, "MP2": 183.5, "CCSD(T)": 183.8, "ZBL": 194.5, "Kr–C": 222.8, "Molière": 239.8}, {"distance_Å": 0.6, "r²SCAN": 111.3, "LDA": 108.0, "PBE0": 110.6, "ωB97M-V": 110.4, "Hartree–Fock": 114.8, "MP2": 110.4, "CCSD(T)": 110.7, "ZBL": 117.2, "Kr–C": 136.7, "Molière": 155.7}, {"distance_Å": 0.7, "r²SCAN": 69.83, "LDA": 66.83, "PBE0": 69.28, "ωB97M-V": 69.01, "Hartree–Fock": 73.53, "MP2": 69.18, "CCSD(T)": 69.49, "ZBL": 74.25, "Kr–C": 87.78, "Molière": 105.3}, {"distance_Å": 0.8, "r²SCAN": 44.03, "LDA": 41.28, "PBE0": 43.51, "ωB97M-V": 43.13, "Hartree–Fock": 47.47, "MP2": 43.39, "CCSD(T)": 43.61, "ZBL": 48.84, "Kr–C": 58.37, "Molière": 73.16}, {"distance_Å": 0.9, "r²SCAN": 27.8, "LDA": 25.28, "PBE0": 27.31, "ωB97M-V": 26.84, "Hartree–Fock": 30.93, "MP2": 27.13, "CCSD(T)": 27.24, "ZBL": 33.08, "Kr–C": 39.94, "Molière": 51.81}, {"distance_Å": 1.0, "r²SCAN": 17.85, "LDA": 15.53, "PBE0": 17.41, "ωB97M-V": 16.87, "Hartree–Fock": 20.53, "MP2": 17.19, "CCSD(T)": 17.19, "ZBL": 22.94, "Kr–C": 27.96, "Molière": 37.22}, {"distance_Å": 1.1, "r²SCAN": 11.7, "LDA": 9.778, "PBE0": 11.53, "ωB97M-V": 10.94, "Hartree–Fock": 13.88, "MP2": 11.29, "CCSD(T)": 11.19, "ZBL": 16.21, "Kr–C": 19.95, "Molière": 27.03}, {"distance_Å": 1.2, "r²SCAN": 7.823, "LDA": 6.463, "PBE0": 7.82, "ωB97M-V": 7.461, "Hartree–Fock": 9.836, "MP2": 7.836, "CCSD(T)": 7.659, "ZBL": 11.64, "Kr–C": 14.46, "Molière": 19.8}, {"distance_Å": 1.3, "r²SCAN": 5.357, "LDA": 4.29, "PBE0": 5.491, "ωB97M-V": 5.225, "Hartree–Fock": 7.337, "MP2": 5.446, "CCSD(T)": 5.405, "ZBL": 8.471, "Kr–C": 10.62, "Molière": 14.61}, {"distance_Å": 1.4, "r²SCAN": 3.597, "LDA": 2.853, "PBE0": 3.962, "ωB97M-V": 3.76, "Hartree–Fock": 5.529, "MP2": 3.949, "CCSD(T)": 3.882, "ZBL": 6.243, "Kr–C": 7.882, "Molière": 10.85}, {"distance_Å": 1.5, "r²SCAN": 2.411, "LDA": 1.744, "PBE0": 2.753, "ωB97M-V": 2.466, "Hartree–Fock": 4.226, "MP2": 2.821, "CCSD(T)": 2.588, "ZBL": 4.652, "Kr–C": 5.902, "Molière": 8.094}, {"distance_Å": 1.6, "r²SCAN": 1.586, "LDA": 0.977, "PBE0": 1.815, "ωB97M-V": 1.513, "Hartree–Fock": 3.283, "MP2": 1.867, "CCSD(T)": 1.634, "ZBL": 3.502, "Kr–C": 4.452, "Molière": 6.067}, {"distance_Å": 1.8, "r²SCAN": 0.55, "LDA": -0.11, "PBE0": 0.556, "ωB97M-V": 0.238, "Hartree–Fock": 2.024, "MP2": 0.614, "CCSD(T)": 0.368, "ZBL": 2.041, "Kr–C": 2.579, "Molière": 3.448}, {"distance_Å": 2.0, "r²SCAN": -0.178, "LDA": -0.817, "PBE0": -0.185, "ωB97M-V": -0.503, "Hartree–Fock": 1.252, "MP2": -0.07, "CCSD(T)": -0.352, "ZBL": 1.229, "Kr–C": 1.521, "Molière": 1.984}, {"distance_Å": 2.2, "r²SCAN": -0.58, "LDA": -1.192, "PBE0": -0.6, "ωB97M-V": -0.903, "Hartree–Fock": 0.77, "MP2": -0.445, "CCSD(T)": -0.732, "ZBL": 0.763, "Kr–C": 0.909, "Molière": 1.153}], "closest_approach": {"about": "The turning point of a head-on collision with that energy in the centre-of-mass frame, by interpolating each method's energies.", "values": [{"energy_eV": 1, "distance_Å": {"r²SCAN": 1.702, "LDA": 1.597, "PBE0": 1.716, "ωB97M-V": 1.668, "Hartree–Fock": 2.093, "MP2": 1.725, "CCSD(T)": 1.686, "ZBL": 2.085, "Kr–C": 2.163, "Molière": 2.253}, "formulas'_errors_in_%_of_r²SCAN's_distance": {"ZBL": 22.5, "Kr–C": 27.1, "Molière": 32.4}, "of_the_methods_but_Hartree–Fock": {"spread_in_%_of_r²SCAN's_distance": 7.5, "against_ZBL": "all stop the atoms closer together"}}, {"energy_eV": 3, "distance_Å": {"r²SCAN": 1.446, "LDA": 1.388, "PBE0": 1.477, "ωB97M-V": 1.456, "Hartree–Fock": 1.636, "MP2": 1.483, "CCSD(T)": 1.465, "ZBL": 1.656, "Kr–C": 1.744, "Molière": 1.85}, "formulas'_errors_in_%_of_r²SCAN's_distance": {"ZBL": 14.5, "Kr–C": 20.6, "Molière": 28.0}, "of_the_methods_but_Hartree–Fock": {"spread_in_%_of_r²SCAN's_distance": 6.5, "against_ZBL": "all stop the atoms closer together"}}, {"energy_eV": 10, "distance_Å": {"r²SCAN": 1.138, "LDA": 1.095, "PBE0": 1.136, "ωB97M-V": 1.122, "Hartree–Fock": 1.195, "MP2": 1.132, "CCSD(T)": 1.129, "ZBL": 1.247, "Kr–C": 1.32, "Molière": 1.428}, "formulas'_errors_in_%_of_r²SCAN's_distance": {"ZBL": 9.6, "Kr–C": 15.9, "Molière": 25.4}, "of_the_methods_but_Hartree–Fock": {"spread_in_%_of_r²SCAN's_distance": 3.8, "against_ZBL": "all stop the atoms closer together"}}, {"energy_eV": 30, "distance_Å": {"r²SCAN": 0.883, "LDA": 0.865, "PBE0": 0.88, "ωB97M-V": 0.876, "Hartree–Fock": 0.907, "MP2": 0.878, "CCSD(T)": 0.879, "ZBL": 0.926, "Kr–C": 0.98, "Molière": 1.067}, "formulas'_errors_in_%_of_r²SCAN's_distance": {"ZBL": 4.9, "Kr–C": 10.9, "Molière": 20.8}, "of_the_methods_but_Hartree–Fock": {"spread_in_%_of_r²SCAN's_distance": 2.1, "against_ZBL": "all stop the atoms closer together"}}, {"energy_eV": 100, "distance_Å": {"r²SCAN": 0.622, "LDA": 0.616, "PBE0": 0.621, "ωB97M-V": 0.621, "Hartree–Fock": 0.63, "MP2": 0.621, "CCSD(T)": 0.621, "ZBL": 0.634, "Kr–C": 0.67, "Molière": 0.714}, "formulas'_errors_in_%_of_r²SCAN's_distance": {"ZBL": 1.8, "Kr–C": 7.6, "Molière": 14.7}, "of_the_methods_but_Hartree–Fock": {"spread_in_%_of_r²SCAN's_distance": 1.1, "against_ZBL": "all stop the atoms closer together"}}, {"energy_eV": 300, "distance_Å": {"r²SCAN": 0.4179, "LDA": 0.4162, "PBE0": 0.4175, "ωB97M-V": 0.4174, "Hartree–Fock": 0.4195, "MP2": 0.4172, "CCSD(T)": 0.4173, "ZBL": 0.4233, "Kr–C": 0.4442, "Molière": 0.4528}, "formulas'_errors_in_%_of_r²SCAN's_distance": {"ZBL": 1.3, "Kr–C": 6.3, "Molière": 8.3}, "of_the_methods_but_Hartree–Fock": {"spread_in_%_of_r²SCAN's_distance": 0.4, "against_ZBL": "all stop the atoms closer together"}}, {"energy_eV": 1000, "distance_Å": {"r²SCAN": 0.2556, "LDA": 0.2551, "PBE0": 0.2555, "ωB97M-V": 0.2555, "Hartree–Fock": 0.2561, "MP2": 0.2555, "CCSD(T)": 0.2555, "ZBL": 0.25, "Kr–C": 0.2579, "Molière": 0.2537}, "formulas'_errors_in_%_of_r²SCAN's_distance": {"ZBL": -2.2, "Kr–C": 0.9, "Molière": -0.7}, "of_the_methods_but_Hartree–Fock": {"spread_in_%_of_r²SCAN's_distance": 0.2, "against_ZBL": "all stop the atoms farther apart"}}, {"energy_eV": 3000, "distance_Å": {"r²SCAN": 0.1415, "LDA": 0.1414, "PBE0": 0.1415, "ωB97M-V": 0.1415, "Hartree–Fock": 0.1417, "MP2": 0.1415, "CCSD(T)": 0.1415, "ZBL": 0.1388, "Kr–C": 0.1418, "Molière": 0.1381}, "formulas'_errors_in_%_of_r²SCAN's_distance": {"ZBL": -1.9, "Kr–C": 0.2, "Molière": -2.4}, "of_the_methods_but_Hartree–Fock": {"spread_in_%_of_r²SCAN's_distance": 0.1, "against_ZBL": "all stop the atoms farther apart"}}]}, "momentum_transfer_cross_section": {"about": "The classical scattering integral of 1 − cos θ over the impact area, at that energy in the centre-of-mass frame, by our own quadrature. A calculated curve counts only where it's positive, so the pair's attraction is left out. The nuclear stopping is the energy that the moving atom loses to one at rest, integrated over the impact area, and so is that area times half its loss in a head-on collision. It's for the elements' mean masses, and leaves out electronic stopping.", "values": [{"energy_eV": 100, "area_Å²": {"r²SCAN": 1.56, "LDA": 1.52, "PBE0": 1.55, "ωB97M-V": 1.54, "MP2": 1.55, "CCSD(T)": 1.55, "ZBL": 1.63, "Kr–C": 1.82, "Molière": 2.13}, "formulas'_errors_in_%_of_r²SCAN's_area": {"ZBL": 4.6, "Kr–C": 17.1, "Molière": 36.7}, "nuclear_stopping": {"Li on V": {"energy_in_the_laboratory_eV": 114, "eV_Å²": {"r²SCAN": 37.4, "ZBL": 39.1}}, "V on Li": {"energy_in_the_laboratory_eV": 834, "eV_Å²": {"r²SCAN": 274.0, "ZBL": 287.0}}}}, {"energy_eV": 300, "area_Å²": {"r²SCAN": 0.744, "LDA": 0.734, "PBE0": 0.741, "ωB97M-V": 0.741, "MP2": 0.74, "CCSD(T)": 0.741, "ZBL": 0.767, "Kr–C": 0.852, "Molière": 0.929}, "formulas'_errors_in_%_of_r²SCAN's_area": {"ZBL": 3.1, "Kr–C": 14.6, "Molière": 24.9}, "nuclear_stopping": {"Li on V": {"energy_in_the_laboratory_eV": 341, "eV_Å²": {"r²SCAN": 53.5, "ZBL": 55.2}}, "V on Li": {"energy_in_the_laboratory_eV": 2502, "eV_Å²": {"r²SCAN": 393.0, "ZBL": 405.0}}}}, {"energy_eV": 1000, "area_Å²": {"r²SCAN": 0.295, "LDA": 0.294, "PBE0": 0.295, "ωB97M-V": 0.295, "MP2": 0.295, "CCSD(T)": 0.295, "ZBL": 0.292, "Kr–C": 0.316, "Molière": 0.316}, "formulas'_errors_in_%_of_r²SCAN's_area": {"ZBL": -1.2, "Kr–C": 7.0, "Molière": 7.0}, "nuclear_stopping": {"Li on V": {"energy_in_the_laboratory_eV": 1136, "eV_Å²": {"r²SCAN": 70.8, "ZBL": 70.0}}, "V on Li": {"energy_in_the_laboratory_eV": 8340, "eV_Å²": {"r²SCAN": 520.0, "ZBL": 514.0}}}}, {"energy_eV": 3000, "area_Å²": {"r²SCAN": 0.106, "LDA": 0.106, "PBE0": 0.106, "ωB97M-V": 0.106, "MP2": 0.106, "CCSD(T)": 0.106, "ZBL": 0.101, "Kr–C": 0.107, "Molière": 0.103}, "formulas'_errors_in_%_of_r²SCAN's_area": {"ZBL": -4.3, "Kr–C": 1.0, "Molière": -2.9}, "nuclear_stopping": {"Li on V": {"energy_in_the_laboratory_eV": 3409, "eV_Å²": {"r²SCAN": 76.3, "ZBL": 73.0}}, "V on Li": {"energy_in_the_laboratory_eV": 25021, "eV_Å²": {"r²SCAN": 560.0, "ZBL": 536.0}}}}]}, "electronic_states": {"about": "In r²SCAN. The screening is the energy as a share of the bare nuclei's repulsion. The spin is the excess of electrons with one spin over those with the other, or 2S. Where S² is well over S(S + 1), the determinant mixes several spin states, and its spin needn't be the true ground state's. Other methods' spins are given where their lowest configuration's differs. A dipole is positive if the second atom's end is. The next configuration's energy is over the lowest's, and is given only where one that was run lies within 1 eV. It has to differ in its numbers of σ, π, δ or φ electrons, or of doubly filled orbitals.", "values": [{"distance_Å": 0.07, "screening": 0.619, "electrons": "13 σ, 11 π, 2 δ", "spin": 4, "S²": 6.01, "highest_filled_level_eV": -3.21, "dipole_D": 1.17, "next_configuration_eV": 0.56, "starts_tried": 18}, {"distance_Å": 0.1, "screening": 0.523, "electrons": "13 σ, 11 π, 2 δ", "spin": 4, "S²": 6.01, "highest_filled_level_eV": -3.34, "dipole_D": 1.19, "next_configuration_eV": 0.75, "starts_tried": 17}, {"distance_Å": 0.125, "screening": 0.461, "electrons": "13 σ, 12 π, 1 δ", "spin": 2, "S²": 2.0, "highest_filled_level_eV": -3.99, "dipole_D": 0.87, "spin_in_other_methods": {"Hartree–Fock": 4}, "next_configuration_eV": 0.37, "starts_tried": 22}, {"distance_Å": 0.15, "screening": 0.411, "electrons": "13 σ, 12 π, 1 δ", "spin": 2, "S²": 2.0, "highest_filled_level_eV": -3.38, "dipole_D": 0.74, "starts_tried": 20}, {"distance_Å": 0.2, "screening": 0.33, "electrons": "13 σ, 12 π, 1 δ", "spin": 2, "S²": 2.0, "highest_filled_level_eV": -2.77, "dipole_D": 0.57, "spin_in_other_methods": {"ωB97M-V": 0, "Hartree–Fock": 0, "CCSD(T)": 0}, "next_configuration_eV": 0.62, "starts_tried": 21}, {"distance_Å": 0.25, "screening": 0.264, "electrons": "13 σ, 12 π, 1 δ", "spin": 2, "S²": 2.0, "highest_filled_level_eV": -2.57, "dipole_D": 0.49, "spin_in_other_methods": {"LDA": 0, "PBE0": 0, "ωB97M-V": 0, "Hartree–Fock": 0, "MP2": 0, "CCSD(T)": 0}, "next_configuration_eV": 0.31, "starts_tried": 16}, {"distance_Å": 0.3, "screening": 0.21, "electrons": "13 σ, 12 π, 1 δ", "spin": 2, "S²": 2.0, "highest_filled_level_eV": -2.45, "dipole_D": 0.44, "spin_in_other_methods": {"LDA": 0, "PBE0": 0, "ωB97M-V": 0, "Hartree–Fock": 0, "MP2": 0, "CCSD(T)": 0}, "next_configuration_eV": 0.08, "starts_tried": 14}, {"distance_Å": 0.35, "screening": 0.168, "electrons": "14 σ, 12 π", "spin": 0, "S²": 0.0, "highest_filled_level_eV": -4.65, "dipole_D": 1.64, "next_configuration_eV": 0.24, "starts_tried": 15}, {"distance_Å": 0.4, "screening": 0.136, "electrons": "14 σ, 12 π", "spin": 0, "S²": 0.0, "highest_filled_level_eV": -4.72, "dipole_D": 1.78, "next_configuration_eV": 0.69, "starts_tried": 9}, {"distance_Å": 0.45, "screening": 0.111, "electrons": "14 σ, 12 π", "spin": 0, "S²": 0.0, "highest_filled_level_eV": -4.87, "dipole_D": 1.98, "starts_tried": 9}, {"distance_Å": 0.5, "screening": 0.093, "electrons": "14 σ, 12 π", "spin": 0, "S²": 0.0, "highest_filled_level_eV": -5.07, "dipole_D": 2.22, "starts_tried": 9}, {"distance_Å": 0.6, "screening": 0.0672, "electrons": "14 σ, 12 π", "spin": 0, "S²": 0.0, "highest_filled_level_eV": -5.27, "dipole_D": 2.66, "starts_tried": 13}, {"distance_Å": 0.7, "screening": 0.0492, "electrons": "14 σ, 12 π", "spin": 0, "S²": 0.0, "highest_filled_level_eV": -5.12, "dipole_D": 2.87, "starts_tried": 13}, {"distance_Å": 0.8, "screening": 0.0355, "electrons": "14 σ, 12 π", "spin": 0, "S²": 0.0, "highest_filled_level_eV": -4.9, "dipole_D": 2.78, "next_configuration_eV": 0.96, "starts_tried": 15}, {"distance_Å": 0.9, "screening": 0.0252, "electrons": "14 σ, 12 π", "spin": 0, "S²": 0.0, "highest_filled_level_eV": -4.74, "dipole_D": 2.45, "next_configuration_eV": 0.47, "starts_tried": 16}, {"distance_Å": 1.0, "screening": 0.018, "electrons": "14 σ, 12 π", "spin": 0, "S²": 0.0, "highest_filled_level_eV": -4.61, "dipole_D": 2.0, "spin_in_other_methods": {"Hartree–Fock": 4}, "next_configuration_eV": 0.08, "starts_tried": 19}, {"distance_Å": 1.1, "screening": 0.013, "electrons": "14 σ, 11 π, 1 δ", "spin": 2, "S²": 2.05, "highest_filled_level_eV": -4.06, "dipole_D": 1.78, "spin_in_other_methods": {"LDA": 0, "PBE0": 0, "ωB97M-V": 0, "Hartree–Fock": 4, "MP2": 0, "CCSD(T)": 0}, "next_configuration_eV": 0.02, "starts_tried": 23}, {"distance_Å": 1.2, "screening": 0.00945, "electrons": "14 σ, 10 π, 2 δ", "spin": 4, "S²": 6.09, "highest_filled_level_eV": -3.71, "dipole_D": 1.39, "spin_in_other_methods": {"LDA": 0, "ωB97M-V": 0, "MP2": "0, though it failed on another state, which may be lower", "CCSD(T)": "0, though it failed on another state, which may be lower"}, "next_configuration_eV": 0.17, "starts_tried": 27}, {"distance_Å": 1.3, "screening": 0.00701, "electrons": "14 σ, 10 π, 2 δ", "spin": 6, "S²": 12.0, "highest_filled_level_eV": -3.06, "dipole_D": -2.76, "spin_in_other_methods": {"LDA": 4, "PBE0": 4, "ωB97M-V": 4, "Hartree–Fock": 4, "MP2": 4, "CCSD(T)": 4}, "next_configuration_eV": 0.12, "starts_tried": 21}, {"distance_Å": 1.4, "screening": 0.00507, "electrons": "14 σ, 10 π, 2 δ", "spin": 6, "S²": 12.0, "highest_filled_level_eV": -3.07, "dipole_D": -2.16, "spin_in_other_methods": {"ωB97M-V": 4, "Hartree–Fock": 4, "CCSD(T)": 4}, "next_configuration_eV": 0.39, "starts_tried": 23}, {"distance_Å": 1.5, "screening": 0.00364, "electrons": "14 σ, 10 π, 2 δ", "spin": 6, "S²": 12.0, "highest_filled_level_eV": -2.85, "dipole_D": -1.66, "spin_in_other_methods": {"PBE0": 4, "ωB97M-V": 4, "Hartree–Fock": 4, "MP2": 4, "CCSD(T)": 4}, "next_configuration_eV": 0.32, "starts_tried": 22}, {"distance_Å": 1.6, "screening": 0.00255, "electrons": "14 σ, 10 π, 2 δ", "spin": 6, "S²": 12.0, "highest_filled_level_eV": -2.68, "dipole_D": -1.27, "spin_in_other_methods": {"PBE0": 4, "ωB97M-V": 4, "Hartree–Fock": 4, "MP2": 4, "CCSD(T)": 4}, "next_configuration_eV": 0.21, "starts_tried": 21}, {"distance_Å": 1.8, "screening": 0.000996, "electrons": "15 σ, 10 π, 1 δ", "spin": 4, "S²": 6.07, "highest_filled_level_eV": -3.62, "dipole_D": -1.85, "next_configuration_eV": 0.02, "starts_tried": 21}, {"distance_Å": 2.0, "screening": -0.000359, "electrons": "15 σ, 10 π, 1 δ", "spin": 4, "S²": 6.07, "highest_filled_level_eV": -3.54, "dipole_D": -2.11, "next_configuration_eV": 0.23, "starts_tried": 22}, {"distance_Å": 2.2, "screening": -0.00128, "electrons": "15 σ, 10 π, 1 δ", "spin": 4, "S²": 6.09, "highest_filled_level_eV": -3.35, "dipole_D": -1.95, "next_configuration_eV": 0.39, "starts_tried": 19}]}, "convergence_with_the_basis": [{"distance_Å": 0.15, "r²SCAN_eV": {"double_zeta": 2727.1, "triple_zeta": 2722.3, "quadruple_zeta": 2721.5}, "triple_over_quadruple_in_%": 0.0}, {"distance_Å": 0.4, "r²SCAN_eV": {"double_zeta": 338.8, "triple_zeta": 337.0, "quadruple_zeta": 336.9}, "triple_over_quadruple_in_%": 0.0}, {"distance_Å": 0.9, "r²SCAN_eV": {"double_zeta": 27.86, "triple_zeta": 27.8, "quadruple_zeta": 27.79}, "triple_over_quadruple_in_%": 0.0}, {"distance_Å": 1.4, "r²SCAN_eV": {"double_zeta": 3.622, "triple_zeta": 3.597, "quadruple_zeta": 3.6}, "triple_over_quadruple_in_%": -0.1}], "against_VASP": {"about": "How close VASP's PAW files can come. These are other runs than those above: r²SCAN without spin and with Fermi smearing of 0.3 eV, for the pair and its atoms, so that both codes treat spin and occupations alike. The values are free energies. VASP had its PBE-made files, a cubic box of 11 Å and the stated cutoff. Its error is against PySCF with all electrons, and includes those of its frozen cores, its overlapping spheres, its cutoff and its box, and that of PySCF's basis. The box's reached 3.5% in tests with Cs, at 3 eV. VASP's error is given as a percentage only where the all-electron repulsion is over 3 eV. A null is a run that didn't converge or finish, as VASP's may not where its spheres overlap far.", "values": [{"distance_Å": 0.45, "all_electrons_eV": 243.6, "VASP_eV": {"Li and V at 400 eV": 57.64, "Li_sv and V_pv at 500 eV": 254.8, "Li_AE_GW and V_sv_GW at 900 eV": 364.5}, "error_in_%": {"Li and V at 400 eV": -76.3, "Li_sv and V_pv at 500 eV": 4.6, "Li_AE_GW and V_sv_GW at 900 eV": 49.7}}, {"distance_Å": 0.5, "all_electrons_eV": 182.4, "VASP_eV": {"Li and V at 400 eV": 44.31, "Li_sv and V_pv at 500 eV": 180.6, "Li_AE_GW and V_sv_GW at 900 eV": 270.7}, "error_in_%": {"Li and V at 400 eV": -75.7, "Li_sv and V_pv at 500 eV": -1.0, "Li_AE_GW and V_sv_GW at 900 eV": 48.4}}, {"distance_Å": 0.6, "all_electrons_eV": 108.9, "VASP_eV": {"Li and V at 400 eV": 26.18, "Li_sv and V_pv at 500 eV": 81.1, "Li_AE_GW and V_sv_GW at 900 eV": 148.1}, "error_in_%": {"Li and V at 400 eV": -76.0, "Li_sv and V_pv at 500 eV": -25.5, "Li_AE_GW and V_sv_GW at 900 eV": 35.9}}, {"distance_Å": 0.7, "all_electrons_eV": 67.5, "VASP_eV": {"Li and V at 400 eV": 15.41, "Li_sv and V_pv at 500 eV": 20.47, "Li_AE_GW and V_sv_GW at 900 eV": 80.31}, "error_in_%": {"Li and V at 400 eV": -77.2, "Li_sv and V_pv at 500 eV": -69.7, "Li_AE_GW and V_sv_GW at 900 eV": 19.0}}, {"distance_Å": 0.8, "all_electrons_eV": 41.67, "VASP_eV": {"Li and V at 400 eV": 9.186, "Li_sv and V_pv at 500 eV": -4.762, "Li_AE_GW and V_sv_GW at 900 eV": 44.47}, "error_in_%": {"Li and V at 400 eV": -78.0, "Li_sv and V_pv at 500 eV": -111.4, "Li_AE_GW and V_sv_GW at 900 eV": 6.7}}, {"distance_Å": 0.9, "all_electrons_eV": 25.39, "VASP_eV": {"Li and V at 400 eV": 5.812, "Li_sv and V_pv at 500 eV": -0.209, "Li_AE_GW and V_sv_GW at 900 eV": 25.9}, "error_in_%": {"Li and V at 400 eV": -77.1, "Li_sv and V_pv at 500 eV": -100.8, "Li_AE_GW and V_sv_GW at 900 eV": 2.0}}, {"distance_Å": 1.0, "all_electrons_eV": 15.37, "VASP_eV": {"Li and V at 400 eV": 4.098, "Li_sv and V_pv at 500 eV": 7.204, "Li_AE_GW and V_sv_GW at 900 eV": 15.58}, "error_in_%": {"Li and V at 400 eV": -73.3, "Li_sv and V_pv at 500 eV": -53.1, "Li_AE_GW and V_sv_GW at 900 eV": 1.4}}, {"distance_Å": 1.1, "all_electrons_eV": 9.351, "VASP_eV": {"Li and V at 400 eV": 3.187, "Li_sv and V_pv at 500 eV": 8.516, "Li_AE_GW and V_sv_GW at 900 eV": 9.514}, "error_in_%": {"Li and V at 400 eV": -65.9, "Li_sv and V_pv at 500 eV": -8.9, "Li_AE_GW and V_sv_GW at 900 eV": 1.7}}, {"distance_Å": 1.2, "all_electrons_eV": 5.786, "VASP_eV": {"Li and V at 400 eV": 2.578, "Li_sv and V_pv at 500 eV": 6.053, "Li_AE_GW and V_sv_GW at 900 eV": 5.918}, "error_in_%": {"Li and V at 400 eV": -55.4, "Li_sv and V_pv at 500 eV": 4.6, "Li_AE_GW and V_sv_GW at 900 eV": 2.3}}, {"distance_Å": 1.3, "all_electrons_eV": 3.671, "VASP_eV": {"Li and V at 400 eV": 2.072, "Li_sv and V_pv at 500 eV": 3.86, "Li_AE_GW and V_sv_GW at 900 eV": 3.768}, "error_in_%": {"Li and V at 400 eV": -43.5, "Li_sv and V_pv at 500 eV": 5.2, "Li_AE_GW and V_sv_GW at 900 eV": 2.7}}, {"distance_Å": 1.4, "all_electrons_eV": 2.386, "VASP_eV": {"Li and V at 400 eV": 1.609, "Li_sv and V_pv at 500 eV": 2.426, "Li_AE_GW and V_sv_GW at 900 eV": 2.451}}, {"distance_Å": 1.5, "all_electrons_eV": 1.553, "VASP_eV": {"Li and V at 400 eV": 1.177, "Li_sv and V_pv at 500 eV": 1.553, "Li_AE_GW and V_sv_GW at 900 eV": 1.593}}, {"distance_Å": 1.6, "all_electrons_eV": 0.952, "VASP_eV": {"Li and V at 400 eV": 0.769, "Li_sv and V_pv at 500 eV": 0.95, "Li_AE_GW and V_sv_GW at 900 eV": 0.977}}]}, "notes_on_the_results": {"doubts": ["At 1.6, 1.8, 2, 2.2 Å a coupled-cluster amplitude is over 0.25, so one determinant describes the pair poorly, and MP2 and CCSD(T) are less sure there."]}, "run_times": ["a free atom's levels in PySCF, in r²SCAN and then Hartree–Fock, to choose its frozen core, 2 runs (1 atoms): 3 to 5 s each on 16 vCPUs (AMD EPYC).", "all-electron runs of a free atom in PySCF: a search of its configurations in r²SCAN, and then LDA, PBE0, ωB97M-V, Hartree–Fock, MP2 and CCSD(T), 2 runs (1 atoms): 7 to 315 s each on 16 vCPUs (AMD EPYC).", "all-electron runs of the pair at each distance in PySCF: a search of its configurations in r²SCAN, and then LDA, PBE0, ωB97M-V, Hartree–Fock, MP2 and CCSD(T) (2 atoms): 2,278 s on 16 vCPUs (Intel Xeon).", "a search of the pair's configurations, in all-electron Hartree–Fock in PySCF (2 atoms): 405 s on 16 vCPUs (AMD EPYC).", "all-electron runs of a free atom in PySCF, from each high-spin filling of its s and d orbitals: r²SCAN, LDA, PBE0, ωB97M-V, Hartree–Fock, MP2 and CCSD(T) (1 atoms): 146 s on 16 vCPUs (AMD EPYC).", "all-electron r²SCAN single points without spin in PySCF, of the pair and its atoms (2 atoms): 46 s on 16 vCPUs (AMD EPYC)."]}